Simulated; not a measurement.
{"formula": "LaAl4", "space_group": "I4/mmm", "property": "surface energy and work function", "of": {"face": "(1 1 2)", "termination": "Al, with LaAl2 at 0.62 Å beneath it as cut"}, "method": {"name": "r²SCAN on a slab", "program": "dft", "known_error": "In our r²SCAN tests, work functions were 0.2 eV too low on average and up to 0.7 (37 faces of 16 crystals), and five elements' mean surface energies within 21% of measurement; compounds' are untested."}, "notes": ["The surface stress is rough: in our test on one face of a metal, it went from 0.8 to 1.9 N/m with the mesh and the thickness.", "The cut breaks 20.4 La–Al (3.34 to 3.54 Å) and 15.3 Al–Al (2.65 to 3.09 Å) bonds per nm², for the two new faces together.", "The slab is bare and stoichiometric. A learned potential (PET-OMat) chose its cut and starting positions, from which r²SCAN relaxed it. A reconstruction may have been missed, and no other thickness was tried."], "values": {"surface_energy_J_per_m2": 0.77, "work_function_eV": 3.95, "tensile_surface_stress_averaged_over_directions_N_per_m": 2.3, "outer_atoms_move_out_from_slab_middle_A": {"Al": 0.08}}, "structure": {"cell": {"a": 4.366, "c": 11.133}, "sites": [["La", "2a", 0, 0, 0], ["Al", "4d", 0, 0.5, 0.25], ["Al", "4e", 0, 0, 0.3846]], "relaxed_in": "r²SCAN", "starting_structure": "a calculated one from the Materials Project", "slab": {"atoms": 30, "thickness_A": 16.2, "surface_cell": {"a": 6.17, "b": 6.37, "gamma": 90.0}}}, "ground_state": {"method": "r²SCAN", "program": "dft", "energy_above_hull_meV_per_atom": 5, "magnetic_order": "none"}, "run_times": {"this_property": ["The learned potential PET-OMat, first guess at the structure, which DFT may not use (5 atoms): 15 s on 4 vCPUs (Intel Xeon).", "The learned potential PET-OMat, screening and relaxations of candidate slabs, 3 runs (at most 112 atoms): from 22 s (1 face) to 1.9 min (12 faces) on 16 vCPUs, summing to 3.3 min.", "r²SCAN relaxation in a fixed cell, 4 runs (cell with vacuum): from 31 s (30 atoms, 45 k-points, 4 steps) to 1.9 min (40 atoms, 36 k-points, 5 steps) on 16 vCPUs (Intel Xeon), summing to 3.9 min.", "r²SCAN single point, 6 runs: from 14 s (10 atoms, 1,040 k-points) to 2.0 min (40 atoms, 65 k-points, cell with vacuum) on 16 vCPUs, summing to 4.0 min.", "r²SCAN single point, 2 runs (5 atoms): 31 s (2,704 k-points) and 39 s (2,025 k-points) on 4 vCPUs (AMD EPYC).", "Together these used 3.1 vCPU-hours.", "These runs were for 4 cuts of its faces together."]}}